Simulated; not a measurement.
{"formula": "BaMn3Cr4O12", "space_group": "Im-3", "property": "relaxed structure and formation energy", "method": {"name": "r²SCAN+U (U = 1.7 eV on Mn and 1 eV on Cr)", "program": "dft", "known_error": "On oxides and halides with a U in our tests, it missed measured formation enthalpies by 0.03 eV per atom and volumes by 1% on average. Its competing phases and elements may have used any of our builds. Put on one zero, their energies agreed within 0.13 meV per atom in nine of ten, but about one magnetic run in fifty ended in another state."}, "notes": ["A learned potential took the relaxation's first steps, and DFT finished it. No distortion of lower symmetry was looked for, except any that an order of spins or orbitals brings, so the crystal may be unstable against one.", "The hull is built from a list of measured and predicted phases of these elements, in the same method. Most of those were relaxed by a learned potential and then loosely by DFT, which in a few left the potential's cell as it was.", "The energies of the metals with a U, and of O₂, F₂ and Cl₂, each have a shift that is fitted to measured formation enthalpies.", "The states at the Fermi level are averaged over about 0.1 eV.", "The formation energy is relative to bcc Ba, Mn's fitted energy, Cr's fitted energy and O₂'s fitted energy.", "Our list of phases has no other structure of this formula, so none was compared.", "r²SCAN+U can choose the wrong magnetic order, or give one to a crystal that really has none."], "caution": "Some of these results are doubtful; see the notes after them.", "values": {"formation_energy_eV_per_atom": -2.29, "energy_above_hull_meV_per_atom": 54, "band_gap_eV": 0.0, "states_at_fermi_level_per_eV_per_atom": 0.42, "unenhanced_sommerfeld_coefficient_mJ_per_K2_per_mol_of_atoms": 0.99, "density_g_per_cm3": 5.68, "volume_Å3_per_atom": 10.27, "magnetic_order": "ferromagnetic", "kind_of_order_is_decided_in_this_method": false, "net_moment_μB_per_formula_unit": 23.0, "dimensions_of_bonding": 3, "is_polar": false, "nearest_neighbours_Å": {"Mn–O": 1.93, "Cr–O": 1.98, "Ba–O": 2.71}, "neighbours": {"Ba": "12 O at 2.71 Å [BaO₁₂ icosahedron]", "Mn": "8 O (4 at 1.93 and 4 at 2.73 Å) [MnO₄ square]", "Cr": "6 O at 1.98 Å [CrO₆ octahedron, angles 87 to 93°]", "O": "2 Mn at 1.93 and 2.73 Å, 2 Cr at 1.98 Å and 1 Ba at 2.71 Å"}, "shortest_distances_of_other_pairs_Å": {"Ba–Cr": 3.22, "Mn–Cr": 3.22, "Ba–Mn": 3.72, "Mn–Mn": 3.72, "Cr–Cr": 3.72}, "lowest_mixture_of_other_formulas": [{"formula": "MnCr2O4", "space_group": "Fd-3m", "share_of_atoms": 0.5, "formation_energy_eV_per_atom": -2.337, "structure_is_from": "the Materials Project"}, {"formula": "BaCrO4", "space_group": "Pnma", "share_of_atoms": 0.214, "formation_energy_eV_per_atom": -2.51, "structure_is_from": "the Materials Project"}, {"formula": "Mn3CrO6", "space_group": "Ia-3", "share_of_atoms": 0.214, "formation_energy_eV_per_atom": -2.129, "structure_is_from": "our own calculations"}, {"formula": "BaMnO3", "space_group": "P6_3mc", "share_of_atoms": 0.071, "formation_energy_eV_per_atom": -2.539, "structure_is_from": "the Materials Project"}], "energy_above_that_mixture_meV_per_atom": 54}, "structure": {"cell": {"a": 7.433}, "sites": [["Ba", "2a", 0, 0, 0], ["Mn", "6b", 0, 0.5, 0.5], ["Cr", "8c", 0.25, 0.25, 0.25], ["O", "24g", 0, 0.1828, 0.3155]], "relaxed_in": "r²SCAN+U (U = 1.7 eV on Mn and 1 eV on Cr)", "before_relaxation": {"source": "a calculated one from the Alexandria database", "space_group": "Im-3", "cell": {"a": 7.564}, "sites": [["Ba", "2a", 0, 0, 0], ["Mn", "6b", 0, 0.5, 0.5], ["Cr", "8c", 0.25, 0.25, 0.25], ["O", "24g", 0, 0.1821, 0.3158]]}}, "notes_on_the_results": {"notes": ["Through its 12 O, Ba shares faces with 8 Cr, edges with 6 Mn, and corners with 12 Mn. Through its 8 O, Mn shares edges with 2 Ba, 4 Mn and 8 Cr, and corners with 4 Ba. Through its 6 O, Cr shares faces with 2 Ba, edges with 6 Mn, and corners with 6 Cr (Cr–O–Cr 139°).", "Occupations of the d shells' natural orbitals, out of 1 for each spin, with U = 1 eV on Cr and 1.7 eV on Mn: Mn, majority 0.99 × 3, 0.97, 0.53 and minority 0.25, 0.09 × 2, 0.05 × 2; Cr, majority 0.96 × 2, 0.90, 0.33 × 2 and minority 0.25 × 2, 0.11, 0.09 × 2.", "The electrons with a U may settle in several states, and this is the lowest that a search found in this cell.", "Its Fermi level lies about 0.2 eV below a gap of about 1.4 eV, with 1 hole between them for every 20 atoms.", "The crystal comes out as a metal with its U, which suits insulators: a U favours moments, and an order of charges or orbitals that would open a gap can be missed."]}, "run_times": {"relaxation_and_ground_state": ["The learned potential PET-OMat, first guess at the structure, which DFT may not use (20 atoms): 7 s on 4 vCPUs (AMD EPYC).", "r²SCAN+U single point, 16 runs (20 atoms, spin-polarised): from 12 s (5×5×5 k-mesh, light settings) to 45 s (4×4×4 k-mesh) on 4 vCPUs, summing to 6.5 min.", "r²SCAN+U single point, 11 runs (spin-polarised): from 8 s (20 atoms, 5×5×5 k-mesh, light settings) to 78 s (40 atoms, 256 k-points) on 16 vCPUs, summing to 4.9 min.", "r²SCAN+U search for the lowest filling of the orbitals, 2 runs (20 atoms, 3×3×3 k-mesh, spin-polarised, light settings): 20 s each on 4 vCPUs (Intel Xeon).", "r²SCAN+U relaxation, 3 runs (spin-polarised, 5 steps): from 15 s (20 atoms, 6×6×6 k-mesh) to 53 s (40 atoms, 96 k-points) on 16 vCPUs (AMD EPYC), summing to 99 s.", "r²SCAN+U single point with band energies, 2 runs (20 atoms, 8×8×8 k-mesh, spin-polarised): 17 s (bands at 2 k-points) and 20 s (bands at 64 k-points) on 16 vCPUs (AMD EPYC).", "Together these used 2.4 vCPU-hours."]}}